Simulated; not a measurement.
{"formula": "La2Pt4AsP3", "space_group": "P-4m2", "property": "optical response and colour of a metal", "method": {"name": "r²SCAN", "program": "dft", "known_error": "In our tests on 21 metals, its reflectance near 633 nm missed the measured one by 4 percentage points in the median, but by 19 to 28 in copper, TiN and AuAl₂, and in an earlier test by 38 in VN."}, "notes": ["The spectrum is that of independent particles, without local fields or spin–orbit coupling. The free electrons' damping isn't calculated, but taken as 0.1 eV. The transitions between bands are smeared by 0.1 eV, and their lifetimes, which would smooth peaks and dips, are left out.", "A reflectance is a flat surface's at normal incidence, and the colour is that of its mirror reflection in daylight. They and ε are means over polarisations. The film is free-standing and has that mean ε, and the sunlight is AM1.5G. The sphere is far smaller than the wavelength, and a value for a range is a mean over photon energy.", "r²SCAN misplaces the f levels of La, so the transitions from or to them are unreliable.", "The lowest plasmon is taken as the first energy at which ε₁ rises through zero with an ε₂ under 2, or under 5 if that zero is sharp. The strongest peak of energy loss can lie far higher. Over 8 eV ε₁ often grazes zero, so the plasmon can be many eV wide, and another zero could have counted. Its energy hasn't been tested against measurement."], "values": {"unscreened_plasma_energy_of_free_electrons_eV": 3.99, "least_unscreened_plasma_energy_over_polarisations_eV": 2.83, "polarisation_of_plasmon_and_onset": "across c", "lowest_plasmon_eV": 15.36, "interband_onset_eV": null, "reflectance_percent": {"450 nm": 44, "550 nm": 43, "633 nm": 44, "650 nm": 44}, "permittivity_at_633_nm": {"ε1": 3.4, "ε2": 14}, "interband_ε2": {"0.5 eV": 35, "0.75 eV": 41, "1 eV": 33, "1.25 eV": 21, "1.5 eV": 13, "2 eV": 13, "3 eV": 13, "5 eV": 8.4}, "colour_CIELAB": {"L*": 72, "a*": 1, "b*": 0, "C*": 1}, "sunlight_absorbed_by_an_opaque_piece_percent": 48, "daylight_through_a_10_nm_film_percent": 32, "width_of_hyperbolic_range_eV": 0.0, "absorption_of_a_small_sphere_in_water_um2_per_um3": {"400 to 700 nm": 15, "700 to 1350 nm": 7.7}, "mean_interband_ε2_from_800_to_2500_nm": 29}, "structure": {"cell": {"a": 4.403, "c": 9.527}, "sites": [["La", "2g", 0, 0.5, 0.2493], ["Pt", "1a", 0, 0, 0], ["Pt", "1b", 0.5, 0.5, 0], ["Pt", "2g", 0, 0.5, 0.6202], ["As", "1c", 0.5, 0.5, 0.5], ["P", "1d", 0, 0, 0.5], ["P", "2g", 0, 0.5, 0.8721]], "relaxed_in": "r²SCAN", "starting_structure": "a calculated one from the Alexandria database"}, "ground_state": {"method": "r²SCAN", "program": "dft", "energy_above_hull_meV_per_atom": 112, "magnetic_order": "none"}, "notes_on_the_results": {"notes": ["The free electrons' plasma energy is 3.99 eV (4.5 across c and 2.8 along c). The plasmon is given for light polarised across c, where the crystal conducts best. That polarisation's ε₁ first rises through zero at 1.54 eV, but with an ε₂ of 14 that is too damped to count as a plasmon. The lowest zero that is sharp, or has little loss, is the plasmon at 15.36 eV.", "For light polarised across c, the ε₂ of the transitions between bands is already over 1 at 0.3 eV, the lowest energy that is looked at, so no onset is given. A clear window, in which it stays under 1 just above the plasmon, is looked for only where the plasmon lies under 5 eV.", "The absorption of a small sphere of it in water has no strong, clear peak between 0.5 and 5 eV, but rises to 49 μm² per μm³ by 5 eV. The sphere's plasmon needs ε₁ near −3.5 and a small ε₂.", "From 0.48 eV to 1.04 eV, ε₁ is negative for one polarisation and positive for another, and that is the widest of several such stretches. But to count as hyperbolic it has to be larger in size than ε₂ in both, and no such range is 0.05 eV wide. Within that stretch it comes nearest at 0.59 eV, where ε is −28 + 52i across c and 16 + 31i along c."]}, "run_times": {"this_property": ["r²SCAN single point with independent-particle optics (10 atoms, 294 k-points, 147-point k-mesh for the optics, 162 bands, k·p interpolation between the k-points): 61 s on 4 vCPUs (AMD EPYC)."]}}